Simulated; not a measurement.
{"formula": "RuSb2", "space_group": "Pnnm", "property": "point defect", "of": {"defect": "Ge on Sb's site"}, "method": {"name": "r²SCAN supercell at one k-point, searched from several starting structures in PBEsol, corrected for its size, and set against HSE06's band edges", "program": "VASP 6.6.1, with our DFT code for the band edges and the permittivity, and pydefect 0.10.1 for the correction", "known_error": "Twenty-four acceptors' levels were 0.26 eV from measured ones on average, and mostly too deep; formation energies were 0.5 eV off for Schottky and Frenkel pairs, nearly all in halides, and a like calculation of neutral oxygen vacancies was 0.8 eV off."}, "notes": ["Charges from +1 to −1 were calculated, in a supercell of 48 atoms whose images lie 11.1 Å apart. There, at one mean-value k-point, away from Γ, VASP relaxed nine defect structures with PBEsol, and then, with r²SCAN, the best at each charge that the defect held. A relaxation stops, often at its first step in the second functional, once it is predicted to gain under 4 meV more in the first or 8 meV in the second, and that gain is counted. One that runs out of steps may have up to 50 meV left. The size correction (after Kumagai and Oba) uses a static permittivity of 31 to 36 by axis.", "Only the nearest neighbours are listed, so longer bonds may be left out."], "caution": "The crystal's structure or ground state is in some doubt; see the notes after the results.", "values": {"host_band_gap_eV": 0.49, "stable_charges": [1, -1], "further_charges_may_be_stable": true, "transition_levels": [{"charges": "+1/-1", "above_valence_band_eV": 0.16, "below_conduction_band_eV": 0.33}], "formation_energy_with_fermi_level_at_valence_band_top_eV": {"+1": 0.67, "0": 0.88, "-1": 0.99}, "formation_energy_with_fermi_level_in_mid_gap_eV": 0.75, "growth_for_these_energies": {"favours_the_defect": "most", "chemical_potentials_from_elements_at_0_K_eV": {"Ge": 0.0, "Sb": -0.02}, "in_equilibrium_with": ["elemental Ge", "solid Ru₂Ge₃ from the Materials Project"]}}, "structure": {"cell": {"a": 5.979, "b": 6.714, "c": 3.214}, "sites": [["Ru", "2a", 0, 0, 0], ["Sb", "4g", 0.1825, 0.3588, 0]], "relaxed_in": "r²SCAN", "starting_structure": "a measured one from the Crystallography Open Database"}, "ground_state": {"method": "r²SCAN", "program": "our DFT code", "energy_above_hull_meV_per_atom": 0, "magnetic_order": "none"}, "notes_on_the_results": {"notes": ["Aligned by the mean electrostatic potential, HSE06's valence-band top lies 0.23 eV below r²SCAN's, and its conduction-band bottom 0.12 eV above r²SCAN's, whose gap is 0.14 eV with the supercell's settings. These values leave out spin–orbit coupling, which widens the ground state's gap by 0.03 eV. Unless it is said below, a deep level stays put while those edges move, so its depth changes by that edge's shift.", "The level (+1/−1) takes more than one electron at once, but there the charge 0 lies 0.05 eV higher, so near that a negative U isn't shown.", "At a charge of −1, it has 3 Ru at 2.57 to 2.61 Å and 3 Sb at 2.80 to 3.17 Å, where Sb had 3 Ru at 2.66 Å and 3 Sb at 2.89 to 3.21 Å. At a charge of +1, it has 3 Ru at 2.49 Å and 2 Sb at 3.21 Å, where Sb had 3 Ru at 2.66 Å and 3 Sb at 2.89 to 3.21 Å (of which 1 Sb is now 3.76 Å away), and lies 0.5 Å off the site.", "The remaining notes are on the crystal's structure and ground state.", "In r²SCAN, a gap as narrow as this crystal's is often half the real one, or less."]}, "run_times": {"this_property": ["Our DFT code, r²SCAN single point (6 atoms, 72 k-points): 6 s on 4 vCPUs (AMD EPYC).", "Our DFT code, HSE06 single point with band energies, 3 runs (6 atoms, 108 k-points): from 66 s (bands at 7 k-points) to 93 s (bands at 9 k-points) on 16 vCPUs (AMD EPYC), summing to 4.0 min.", "Our DFT code, r²SCAN single point with band energies (6 atoms, 225 k-points, bands at 4 k-points): 10 s on 4 vCPUs (AMD EPYC).", "Our DFT code, r²SCAN DFPT Γ-point phonons, permittivity and Born charges with their ground state (6 atoms, 300 k-points, further k-points of its own for the field's response): 67 s on 16 vCPUs (AMD EPYC).", "pydefect, finite-size charge corrections, 8 runs: 2 to 3 s each on 4 vCPUs (AMD EPYC), summing to 20 s.", "Its runs, timed or not, include those on the perfect crystal, and any on an element, but not those behind its hull of competing phases."]}}